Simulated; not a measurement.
{"formula": "Ca4Cu5O10", "space_group": "Cmme", "property": "Bader charges", "method": {"name": "r²SCAN, with Bader's analysis of the density", "program": "our DFT code", "known_error": "In our tests on over 100 crystals, our DFT code's and VASP's mean charges of an element differed by 0.01 e in the median, and by about 0.3 e at most, in perchlorates, where our DFT code's match a calculation with all the electrons."}, "notes": ["Sites are numbered by element in the order of the structure's list, and are given only where an element's atoms differ by 0.05 e or more.", "A Bader charge is not an oxidation state: in a salt it's usually smaller, and in an alloy it also counts how the atoms share the space.", "Our own script averages the atoms' charges, and gives any maximum of the density on a bond between two like atoms of a non-metal or metalloid to those atoms.", "The remaining notes are on the crystal's structure and ground state.", "r²SCAN can choose the wrong magnetic order, or give one to a crystal that really has none."], "caution": "The crystal's structure or ground state is in some doubt; see the notes after the results.", "structure": {"cell": {"a": 10.612, "b": 13.743, "c": 6.362}, "sites": [["Ca", "4a", 0.25, 0, 0], ["Ca", "4e", 0.25, 0.25, 0], ["Ca", "8k", 0.25, 0.127, 0.5], ["Cu", "4g", 0, 0.25, 0.2065], ["Cu", "8m", 0, 0.0506, 0.2368], ["Cu", "8m", 0, 0.1517, 0.7157], ["O", "8n", 0.1295, 0.25, 0.6849], ["O", "16o", 0.1174, 0.0446, 0.7289], ["O", "16o", 0.1222, 0.1437, 0.1957]], "relaxed_in": "r²SCAN", "starting_structure": "a calculated one from the Materials Project"}, "values": {"mean_charges_e": {"Ca": 1.59, "Cu": 1.14, "O": -1.2}, "charges_of_unlike_sites_e": {"Cu1": 1.07, "Cu2": 1.23, "Cu3": 1.08, "O1": -1.29, "O2": -1.16, "O3": -1.2}, "mean_basin_volumes_Å3": {"Ca": 11.5, "Cu": 10.8, "O": 13.2}}, "ground_state": {"method": "r²SCAN", "program": "our DFT code", "energy_above_hull_meV_per_atom": 5, "magnetic_order": "antiferromagnetic", "kind_of_order_is_decided_in_this_method": false}, "notes_on_the_results": {"notes": ["The remaining notes are on the crystal's structure and ground state.", "The crystal's relaxation began in space group Cmce with 38 atoms in the primitive cell, and didn't keep that symmetry.", "Against the structure on which the magnetic orders were first compared, the lowest one's relaxation shifts atoms by up to 0.17 Å.", "Without a U, the gap in r²SCAN of a compound with moments on an open d shell can be several times too narrow."]}, "run_times": {"this_property": ["Our DFT code, r²SCAN single point with Bader charges (76 atoms, 96 k-points, spin-polarised): 5.1 min on 16 vCPUs (AMD EPYC)."]}}